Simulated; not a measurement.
{"formula": "MoFeSn", "space_group": "F-43m", "property": "Mössbauer parameters", "of": {"nucleus": "57Fe"}, "method": {"name": "r²SCAN", "program": "dft", "known_error": "In our tests its isomer shifts missed 37 measured ones by 0.07 mm/s on average, and its splittings were typically a quarter off, but far more in FeSi, FeP and FeSe and where d orbitals are nearly degenerate."}, "notes": ["The parameters are for atoms at rest. Velocities are for the γ ray of 14.41 keV.", "The isomer shift is against α-iron, at room temperature, from the density at the nucleus by a straight line that is fitted to the measured shifts of 37 sites.", "The values leave out spin–orbit coupling.", "The remaining notes are on the crystal's structure and ground state.", "r²SCAN puts the magnetic metals Cr, Fe and Co too low in energy beside many of their compounds, so one that has been made can seem unstable, most of all where that element is among its competing phases.", "In an intermetallic compound, boride, carbide or silicide of a transition metal, the gap in r²SCAN can be too wide as well as too narrow."], "structure": {"cell": {"a": 5.844}, "sites": [["Mo", "4a", 0, 0, 0], ["Fe", "4c", 0.25, 0.25, 0.25], ["Sn", "4b", 0.5, 0.5, 0.5]], "relaxed_in": "r²SCAN", "starting_structure": "a calculated one from the Open Quantum Materials Database"}, "values": {"sites": {"Fe": {"isomer_shift_mm_per_s": -0.11, "quadrupole_splitting_mm_per_s": 0}}}, "ground_state": {"method": "r²SCAN", "program": "dft", "energy_above_hull_meV_per_atom": 228, "magnetic_order": "none"}, "notes_on_the_results": {"notes": ["By Löwdin's projections, Fe's d orbitals hold 7.04 electrons. These counts move charge from anions to cations, so they compare only between sites with like neighbours, and to about 0.03 electron."]}, "run_times": {"this_property": ["r²SCAN single point with electric field gradients (3 atoms, 9×9×9 k-mesh): 4 s on 4 vCPUs (AMD EPYC).", "r²SCAN single point (3 atoms, 9×9×9 k-mesh): 4 s on 4 vCPUs (AMD EPYC).", "Together these used 32 vCPU-seconds."]}}